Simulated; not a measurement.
{"material": "Hf0.5Zr0.5O2 with Sb on 6.25% of the cation sites and compensating vacancies on 1.56% of the O sites, stress-free", "series": ["Hf0.5Zr0.5O2 with 2 X on cation sites and 1 anion vacancy, in a cell of 32 formula units, stress-free: the element X changes", "Fluorite oxides with 2 Sb on cation sites and 1 anion vacancy, in a cell of 32 formula units, stress-free: the host changes", "Hf0.5Zr0.5O2 with 2n Sb on cation sites and n anion vacancies, in a cell of 32 formula units, stress-free: the number n changes"], "method": "Plane-wave PAW DFT in our DFT code, with static nuclei, in a neutral periodic cell of 32 formula units, Hf15Zr15Sb2O63. Structures were searched with the learned potential PET-MAD, which also proposed the steps, and relaxed on r²SCAN+rVV10's forces at the k-point (¼, ¼, ¼). Values in r²SCAN, PBEsol and LDA are each relaxed again in that functional, on its own lattice, and HSE06's are single points on the r²SCAN+rVV10 structures. Energies, gaps and charges are taken on four k-points that include Γ, after a search for lower electronic states, which also tries spin in the main method, and in the others if the gap is narrow. A gap is between the last filled and the first empty level there, a defect's included. The smooth cutoff is centred at 570 eV, or 510 eV in HSE06. The cell's edges are free and its angles held, but for the monoclinic phase's own. The polar phase's long axis is a, its polar and spacer layers alternate along b, and its polar axis is c. Space groups are those of the pure oxides. Each phase was tested for a plateau by relaxing its atoms further, towards 0.001 eV/Å, and then its cell if they moved, and any fall of over 0.5 meV per formula unit was kept. The cations are in one fixed quasi-random arrangement. Coordinations are Hoppe's effective ones, with their weighted bond lengths. PET-MAD tried each compensating vacancy or guest anion on each site in turn, separately in each stress-free phase. The search for the tetragonal phase leans against forms in which Hf and Zr lose their eighth bond, and of two searches for a sevenfold phase, one that keeps it whole is preferred to one that half collapses. Two cells' levels are lined up by the mean electrostatic potential at their O atoms. There is no vibrational, surface or interface energy.", "known_errors": ["The checks against measurements give mean differences, for r²SCAN+rVV10 unless another method is named. Our marks were set beforehand. A value's is in brackets, and changes between compositions or stresses have to be within 50% of their size, with 80% going the right way.", "The polar phase's lattice constants, against measured ones of HfO2 with Ce, Y or Zr and of ZrO2: 0.6% off on 16 values (mark 1%). This met our marks.", "The HSE06 gap, against a film of Hf0.5Zr0.5O2: 6% too high on 1 value (mark 10%). This met our marks.", "The tetragonal phase's energy over the monoclinic's at 0 K, against the heats of that change in hot HfO2 and ZrO2: 28% too high on 2 values (mark 30%); the change is 98% off. This missed our marks.", "Whether the dopants with which one lab found a high remanent polarisation (Y, La, Sr, Ba, Nd, Sm and Er) favour polar over monoclinic HfO2, at 6.25%, more than those with a low one (Al, Ga, In, Mg, Co and Ni): 42 of 42 pairs go the right way. This met our marks. The order within either group wasn't tested.", "Which way HfO2's phases move with more Y, Sr, Ba, Mg or Ce, against experiment: 5 of 6 go the right way. This met our marks. The wrong one is Mg's.", "Other dopants weren't checked, nor the effects of vacancies or strain.", "VASP's r²SCAN+rVV10 differs by 6% on 23 energies (of 36 meV per formula unit on average).", "In undoped crystals, on 33 energies (of 47 meV per formula unit on average), the differences from the RPA are 6% for r²SCAN+rVV10, 33% for r²SCAN, 13% for PBEsol, 35% for LDA and 50% for HSE06.", "A doped cell's stress-free phases are searched twice, the second time harder. So a lower form may remain.", "Another quasi-random arrangement of the dopants changed 84 energies between phases by 24% on average, and 28 meV per formula unit at most."], "doubts": ["Some of these results are doubtful; see the notes after them."], "energy_over_the_polar_phase_meV_per_formula_unit": {"monoclinic (P2₁/c)": {"r²SCAN+rVV10": -20.8, "r²SCAN": -37.0, "PBEsol": -39.3, "LDA": -27.4, "HSE06": -48.5, "methods_agree_on_the_sign": "yes"}, "antipolar orthorhombic (Pbca)": {"r²SCAN+rVV10": -4.9, "r²SCAN": -1.4, "PBEsol": -5.2, "LDA": -7.2, "HSE06": 0.3, "methods_agree_on_the_sign": "too close to tell"}, "tetragonal (P4₂/nmc)": {"r²SCAN+rVV10": 19.1, "r²SCAN": 19.7, "PBEsol": 18.8, "LDA": 12.3, "HSE06": 15.9, "methods_agree_on_the_sign": "yes"}, "non-polar orthorhombic (Pbcn)": {"r²SCAN+rVV10": 91.2, "r²SCAN": 52.5, "PBEsol": 86.4, "HSE06": 29.3, "methods_agree_on_the_sign": "yes among these, but there is no value in LDA"}}, "lowest_of_these": {"r²SCAN+rVV10": "monoclinic", "r²SCAN": "monoclinic", "PBEsol": "monoclinic", "LDA": "monoclinic", "HSE06": "monoclinic"}, "r²SCAN+rVV10_over_the_polar_phase_in_two_other_quasi_random_arrangements_searched_once_meV_per_formula_unit": [{"monoclinic": -26.9, "antipolar": 10.2, "tetragonal": 28.5, "Pbcn": 56.2}, {"monoclinic": -29.1, "antipolar": -2.6, "tetragonal": 14.5, "Pbcn": 69.5}], "changes": {"from": "Hf0.5Zr0.5O2, stress-free", "the monoclinic (P2₁/c) phase's energy over the polar phase's, in meV per formula unit": {"r²SCAN+rVV10": 18.1, "r²SCAN": 18.7, "PBEsol": 17.1, "LDA": 16.8, "HSE06": 17.1, "methods_agree_on_the_sign": "yes"}, "the antipolar orthorhombic (Pbca) phase's energy over the polar phase's, in meV per formula unit": {"r²SCAN+rVV10": 11.9, "r²SCAN": 11.6, "PBEsol": 8.8, "LDA": 8.7, "HSE06": 10.8, "methods_agree_on_the_sign": "yes"}, "the tetragonal (P4₂/nmc) phase's energy over the polar phase's, in meV per formula unit": {"r²SCAN+rVV10": -34.8, "r²SCAN": -36.7, "PBEsol": -31.7, "LDA": -26.9, "HSE06": -38.3, "methods_agree_on_the_sign": "yes"}, "the non-polar orthorhombic (Pbcn) phase's energy over the polar phase's, in meV per formula unit": {"r²SCAN+rVV10": 2.9, "r²SCAN": 6.0, "PBEsol": 0.9, "HSE06": 9.8, "methods_agree_on_the_sign": "too close to tell among these, but there is no value in LDA"}, "the polar phase's gap, in eV": {"r²SCAN+rVV10": -2.01, "r²SCAN": -1.95, "PBEsol": -1.78, "LDA": -1.88, "HSE06": -2.42, "methods_agree_on_the_sign": "yes"}, "the polar phase's last filled and first empty levels, in eV": {"HSE06": [1.91, -0.51]}}, "phases": {"polar orthorhombic (Pca2₁)": {"search": "PET-MAD relaxed 91 starts, of which 90 kept this phase, and r²SCAN+rVV10 refined 7.", "r²SCAN+rVV10": {"a_b_c_A": [5.279, 5.047, 5.079], "volume_per_cation_site_A3": 33.83, "by_element": {"Sb": {"coordination": 5.0, "bond_A": 2.169, "bader_charge_e": 2.02}, "Hf": {"coordination": 6.7, "bond_A": 2.129, "bader_charge_e": 2.73}, "Zr": {"coordination": 6.6, "bond_A": 2.144, "bader_charge_e": 2.69}, "O": {"coordination": 3.4, "bond_A": 2.137, "bader_charge_e": -1.35}}, "mean_anion_shifts_from_fluorite_A": {"tetragonal_along_a": 0.356, "polar_along_c": 0.272, "antipolar_along_c": 0.29}, "rms_shift_from_the_pure_phase_A": 0.11}, "r²SCAN": {"a_b_c_A": [5.295, 5.06, 5.095]}, "PBEsol": {"a_b_c_A": [5.268, 5.044, 5.076]}, "LDA": {"a_b_c_A": [5.222, 5.005, 5.032]}, "gap_eV": {"r²SCAN+rVV10": 2.57, "r²SCAN": 2.63, "PBEsol": 2.25, "LDA": 2.17, "HSE06": 3.3}, "lowest_sites_found": [{"what": "anion vacancy", "bonded_sites": ["Hf", "Sb", "Zr"], "nearest_dopant_A": 2.0}]}, "monoclinic (P2₁/c)": {"search": "PET-MAD relaxed 91 starts, of which 91 kept this phase, and r²SCAN+rVV10 refined 13.", "r²SCAN+rVV10": {"a_b_c_A": [5.284, 5.118, 5.232], "angles_deg": [90.0, 90.0, 99.0], "volume_per_cation_site_A3": 34.94, "by_element": {"Sb": {"coordination": 4.7, "bond_A": 2.153, "bader_charge_e": 2.03}, "Hf": {"coordination": 6.7, "bond_A": 2.129, "bader_charge_e": 2.72}, "Zr": {"coordination": 6.6, "bond_A": 2.139, "bader_charge_e": 2.68}, "O": {"coordination": 3.4, "bond_A": 2.135, "bader_charge_e": -1.35}}}, "r²SCAN": {"a_b_c_A": [5.323, 5.144, 5.23], "angles_deg": [90.0, 90.0, 99.2]}, "PBEsol": {"a_b_c_A": [5.295, 5.123, 5.218], "angles_deg": [90.0, 90.0, 99.4]}, "LDA": {"a_b_c_A": [5.238, 5.077, 5.184], "angles_deg": [90.0, 90.0, 99.3]}, "gap_eV": {"r²SCAN+rVV10": 2.35, "r²SCAN": 2.44, "PBEsol": 2.03, "LDA": 1.95, "HSE06": 3.06}, "last_filled_and_first_empty_levels'_shifts_from_the_polar_phase_eV": {"HSE06": [0.05, -0.19]}, "lowest_sites_found": [{"what": "anion vacancy", "bonded_sites": ["Hf", "Sb", "Zr"], "nearest_dopant_A": 2.1}]}, "antipolar orthorhombic (Pbca)": {"search": "PET-MAD relaxed 91 starts, of which 91 kept this phase, and r²SCAN+rVV10 refined 6.", "r²SCAN+rVV10": {"a_b_c_A": [5.26, 5.021, 5.089], "volume_per_cation_site_A3": 33.6, "by_element": {"Sb": {"coordination": 5.3, "bond_A": 2.197, "bader_charge_e": 2.03}, "Hf": {"coordination": 6.8, "bond_A": 2.134, "bader_charge_e": 2.73}, "Zr": {"coordination": 6.7, "bond_A": 2.147, "bader_charge_e": 2.69}, "O": {"coordination": 3.4, "bond_A": 2.141, "bader_charge_e": -1.35}}}, "r²SCAN": {"a_b_c_A": [5.271, 5.037, 5.105]}, "PBEsol": {"a_b_c_A": [5.253, 5.016, 5.084]}, "LDA": {"a_b_c_A": [5.213, 4.977, 5.04]}, "gap_eV": {"r²SCAN+rVV10": 2.45, "r²SCAN": 2.53, "PBEsol": 2.15, "LDA": 2.06, "HSE06": 3.17}, "last_filled_and_first_empty_levels'_shifts_from_the_polar_phase_eV": {"HSE06": [0.04, -0.08]}, "lowest_sites_found": [{"what": "anion vacancy", "bonded_sites": ["Hf", "Sb", "Zr"], "nearest_dopant_A": 2.0}]}, "tetragonal (P4₂/nmc)": {"search": "PET-MAD relaxed 107 starts, of which 107 kept this phase, and r²SCAN+rVV10 refined 18.", "r²SCAN+rVV10": {"a_b_c_A": [5.211, 5.095, 5.085], "volume_per_cation_site_A3": 33.76, "by_element": {"Sb": {"coordination": 4.0, "bond_A": 2.094, "bader_charge_e": 2.01}, "Hf": {"coordination": 6.5, "bond_A": 2.128, "bader_charge_e": 2.73}, "Zr": {"coordination": 6.6, "bond_A": 2.15, "bader_charge_e": 2.69}, "O": {"coordination": 3.3, "bond_A": 2.139, "bader_charge_e": -1.36}}, "rms_shift_from_the_pure_phase_A": 0.28, "share_of_Hf_and_Zr_with_eight_bonds_of_those_that_vacancies_allow": 0.53}, "r²SCAN": {"a_b_c_A": [5.234, 5.108, 5.097]}, "PBEsol": {"a_b_c_A": [5.198, 5.088, 5.08]}, "LDA": {"a_b_c_A": [5.141, 5.047, 5.042]}, "gap_eV": {"r²SCAN+rVV10": 3.22, "r²SCAN": 3.3, "PBEsol": 2.91, "LDA": 2.83, "HSE06": 4.09}, "last_filled_and_first_empty_levels'_shifts_from_the_polar_phase_eV": {"HSE06": [-0.33, 0.46]}, "lowest_sites_found": [{"what": "anion vacancy", "bonded_sites": ["Hf", "Sb", "Zr", "Zr"], "nearest_dopant_A": 2.1}]}, "non-polar orthorhombic (Pbcn)": {"search": "PET-MAD relaxed 91 starts, of which 86 kept this phase, and r²SCAN+rVV10 refined 11.", "r²SCAN+rVV10": {"a_b_c_A": [5.661, 4.982, 5.21], "volume_per_cation_site_A3": 36.74, "by_element": {"Sb": {"coordination": 5.3, "bond_A": 2.181, "bader_charge_e": 2.05}, "Hf": {"coordination": 5.8, "bond_A": 2.079, "bader_charge_e": 2.73}, "Zr": {"coordination": 5.7, "bond_A": 2.093, "bader_charge_e": 2.69}, "O": {"coordination": 2.9, "bond_A": 2.09, "bader_charge_e": -1.36}}}, "r²SCAN": {"a_b_c_A": [5.722, 4.969, 5.242]}, "PBEsol": {"a_b_c_A": [5.679, 4.97, 5.212]}, "gap_eV": {"r²SCAN+rVV10": 2.43, "r²SCAN": 2.46, "PBEsol": 2.19, "HSE06": 3.13}, "last_filled_and_first_empty_levels'_shifts_from_the_polar_phase_eV": {"HSE06": [0.17, 0.0]}, "lowest_sites_found": [{"what": "anion vacancy", "bonded_sites": ["Hf", "Sb", "Zr"], "nearest_dopant_A": 2.0}]}}, "r²SCAN+rVV10_structure_of_the_polar_phase": {"cell_A": [[10.558, 0.0, 0.0], [0.0, 10.094, 0.0], [0.0, 0.0, 10.158]], "fractional_positions": {"Sb": "0.0209 0.9958 0.0133; 0.2334 0.4928 0.2554", "Hf": "0.0181 0.0114 0.4975; 0.9815 0.2434 0.7503; 0.0145 0.5082 0.4983; 0.9823 0.7387 0.2528; 0.2686 0.2393 0.5008; 0.2689 0.7419 0.4963; 0.4846 0.2396 0.2495; 0.4835 0.2439 0.7503; 0.5136 0.5100 0.9984; 0.5166 0.5100 0.5005; 0.4854 0.7415 0.2526; 0.7354 0.0132 0.7483; 0.7636 0.2452 0.9976; 0.7672 0.2419 0.4985; 0.7516 0.7396 0.0110", "Zr": "0.9826 0.2411 0.2479; 0.0142 0.5192 0.9983; 0.9903 0.7388 0.7332; 0.2381 0.0087 0.2534; 0.2340 0.0103 0.7498; 0.2628 0.2417 0.9967; 0.2345 0.5091 0.7476; 0.2679 0.7395 0.0033; 0.5161 0.0096 0.9977; 0.5178 0.0108 0.5001; 0.4833 0.7433 0.7486; 0.7354 0.0117 0.2456; 0.7331 0.5048 0.2528; 0.7351 0.5097 0.7525; 0.7649 0.7454 0.5010", "O": "0.1294 0.1342 0.1183; 0.1188 0.1489 0.3743; 0.1344 0.1464 0.6241; 0.1115 0.1474 0.8745; 0.0583 0.4098 0.1750; 0.1813 0.4084 0.4334; 0.0654 0.4123 0.6780; 0.1829 0.4148 0.9329; 0.1094 0.6752 0.1095; 0.1125 0.6479 0.3774; 0.1347 0.6451 0.6191; 0.1160 0.6490 0.8663; 0.0628 0.9181 0.2026; 0.1865 0.9142 0.4382; 0.0650 0.9143 0.6833; 0.1929 0.9139 0.9375; 0.3869 0.0999 0.1236; 0.3694 0.1067 0.3768; 0.3851 0.1081 0.6253; 0.3642 0.1105 0.8727; 0.3083 0.3153 0.1884; 0.4325 0.3419 0.4302; 0.3165 0.3402 0.6796; 0.4316 0.3421 0.9305; 0.3996 0.6242 0.1138; 0.3756 0.6091 0.3792; 0.3832 0.6067 0.6242; 0.3658 0.6053 0.8728; 0.3154 0.8390 0.1876; 0.4343 0.8442 0.4307; 0.3150 0.8406 0.6786; 0.4360 0.8442 0.9250; 0.6331 0.1466 0.1235; 0.6181 0.1460 0.3735; 0.6349 0.1491 0.6248; 0.6115 0.1458 0.8743; 0.5588 0.4104 0.1798; 0.6807 0.4092 0.4322; 0.5663 0.4139 0.6848; 0.6835 0.4161 0.9317; 0.6341 0.6413 0.1303; 0.6179 0.6462 0.3778; 0.6354 0.6447 0.6279; 0.6137 0.6477 0.8792; 0.5723 0.9053 0.1743; 0.6848 0.9119 0.4269; 0.5689 0.9120 0.6798; 0.6977 0.9132 0.9296; 0.8822 0.1116 0.1192; 0.8680 0.1056 0.3728; 0.8855 0.1085 0.6206; 0.8528 0.1271 0.8631; 0.8116 0.3375 0.1804; 0.9305 0.3430 0.4259; 0.8157 0.3456 0.6730; 0.9257 0.3574 0.9204; 0.8752 0.6028 0.1264; 0.8653 0.6076 0.3763; 0.8846 0.6045 0.6245; 0.8691 0.6432 0.8786; 0.8220 0.8433 0.1742; 0.9342 0.8409 0.4374; 0.8204 0.8443 0.6839"}}, "notes_on_the_results": {"doubts": ["The cell that is listed as tetragonal is so only on average. It has distorted with the cell's own period, and only 53% of the Hf and Zr that could have eight bonds keep them. An undistorted tetragonal phase would lie higher.", "In LDA, the Pbcn phase relaxed to a structure nearer to the polar phase. It ended 0.10 Å rms from the pure polar phase, with 0 atoms over 0.7 Å from its sites, and 5% of the way to another variant of it."]}, "run_times": ["one phase's search with PET-MAD, and its r²SCAN+rVV10 relaxations in our DFT code, 20 runs (95 atoms): 390 to 4,417 s each on 8 vCPUs (AMD EPYC, Intel Xeon).", "tighter r²SCAN+rVV10 relaxations of the phases in our DFT code, 15 runs (95 atoms): 63 to 392 s each on 8 vCPUs (AMD EPYC, Intel Xeon).", "r²SCAN+rVV10 single points in our DFT code, with a search for lower electronic states and Bader charges (95 atoms): 886 s on 16 vCPUs (AMD EPYC).", "the phases, bands and saddle relaxed again in r²SCAN, in our DFT code, with steps from PET-MAD (95 atoms): 2,084 s on 8 vCPUs (AMD EPYC).", "tighter r²SCAN relaxations of the phases in our DFT code (95 atoms): 352 s on 8 vCPUs (AMD EPYC).", "r²SCAN single points in our DFT code, with a search for lower electronic states (95 atoms): 466 s on 16 vCPUs (AMD EPYC).", "the phases, bands and saddle relaxed again in PBEsol, in our DFT code, with steps from PET-MAD (95 atoms): 2,089 s on 8 vCPUs (AMD EPYC).", "tighter PBEsol relaxations of the phases in our DFT code (95 atoms): 237 s on 8 vCPUs (AMD EPYC).", "PBEsol single points in our DFT code, with a search for lower electronic states (95 atoms): 174 s on 16 vCPUs (Intel Xeon).", "the phases, bands and saddle relaxed again in LDA, in our DFT code, with steps from PET-MAD (95 atoms): 6,376 s on 8 vCPUs (Intel Xeon).", "tighter LDA relaxations of the phases in our DFT code (95 atoms): 284 s on 8 vCPUs (Intel Xeon).", "LDA single points in our DFT code, with a search for lower electronic states (95 atoms): 165 s on 8 vCPUs (AMD EPYC).", "HSE06 single points in our DFT code, with a search for lower electronic states, 2 runs (95 atoms): 81 to 88 s each on one H100.", "r²SCAN+rVV10 single points in our DFT code, with a search for lower electronic states, 3 runs (95 atoms): 163 to 475 s each on 16 vCPUs (AMD EPYC, Intel Xeon)."]}